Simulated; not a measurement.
{"formula": "La4CoCu3", "space_group": "Pmm2", "property": "a calculation that gave no result", "of": {"calculation": "the spins' linear response", "settings": {"transition": "Curie", "functional": "r2SCAN"}}, "method": {"name": "the spins' linear response, for the crystal as relaxed in r²SCAN", "program": "dft"}, "notes": ["The remaining notes are on the crystal's structure and ground state.", "r²SCAN puts the magnetic metals Cr, Fe and Co too low in energy beside many of their compounds, so one that has been made can seem unstable, most of all where that element is among its competing phases.", "r²SCAN can give a metal moments that are too large, or that the real one lacks, and can choose the wrong order."], "structure": {"cell": {"a": 3.929, "b": 4.6, "c": 10.832}, "sites": [["La", "1a", 0, 0, 0], ["La", "1b", 0, 0.5, 0.29], ["La", "1c", 0.5, 0, 0.5214], ["La", "1d", 0.5, 0.5, 0.7904], ["Co", "1a", 0, 0, 0.7297], ["Cu", "1b", 0, 0.5, 0.5874], ["Cu", "1c", 0.5, 0, 0.2098], ["Cu", "1d", 0.5, 0.5, 0.0859]], "relaxed_in": "r²SCAN", "starting_structure": "a calculated one from the Alexandria database"}, "ground_state": {"method": "r²SCAN", "program": "dft", "energy_above_hull_meV_per_atom": 55, "magnetic_order": "ferrimagnetic"}, "notes_on_the_results": {"notes": ["The calculation in r²SCAN gave no ordering temperature. The order doesn't hold on the finer mesh, since some of its spins turn over, so there are no values.", "The remaining notes are on the crystal's structure and ground state.", "Against the structure on which the magnetic orders were first compared, the lowest one's relaxation shifts atoms by up to 0.07 Å."]}, "run_times": {"this_calculation": ["r²SCAN single point (16 atoms, 40 k-points, spin-polarised, light settings): 2.3 min on 4 vCPUs (AMD EPYC).", "r²SCAN single point with exchange couplings (16 atoms, 256 k-points, spin-polarised): 42 min on 32 vCPUs (AMD EPYC).", "Together these used 23 vCPU-hours."]}}